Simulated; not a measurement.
{"formula": "La11Zn4Al9", "space_group": "Cmmm", "property": "relaxed structure and formation energy", "method": {"name": "r²SCAN", "program": "dft", "known_error": "On alloys and other crystals with few anions or none in our tests, it missed measured formation enthalpies by 0.05 eV per atom and volumes by 1.5% on average. Its competing phases and elements may have used any of our builds. Put on one zero, their energies agreed within 0.13 meV per atom in nine of ten, but about one magnetic run in fifty ended in another state."}, "notes": ["The hull is built from a list of measured and predicted phases of these elements, in the same method. Most of those were relaxed by a learned potential and then loosely by DFT, which in a few left the potential's cell as it was.", "The states at the Fermi level are averaged over about 0.1 eV.", "A label such as La1 counts that element's sites, in the structure's order.", "The formation energy is relative to double hcp La, hcp Zn and fcc Al.", "Our list of phases has no other structure of this formula, so none was compared."], "caution": "Some of these results are doubtful; see the notes after them.", "values": {"formation_energy_eV_per_atom": -0.363, "energy_above_hull_meV_per_atom": 87, "cohesive_energy_eV_per_atom": 3.76, "band_gap_eV": 0.0, "states_at_fermi_level_per_eV_per_atom": 0.59, "unenhanced_sommerfeld_coefficient_mJ_per_K2_per_mol_of_atoms": 1.39, "density_g_per_cm3": 5.37, "volume_Å3_per_atom": 26.16, "magnetic_order": "ferromagnetic", "kind_of_order_is_decided_in_this_method": false, "net_moment_μB_per_formula_unit": 1.05, "dimensions_of_bonding": 3, "is_polar": false, "nearest_neighbours_Å": {"Al–Al": 2.86, "Zn–Al": 2.89, "La–Zn": 3.06, "La–La": 3.17, "La–Al": 3.28}, "neighbours": {"La1": "8 Al at 3.32 Å and 4 La (2 at 3.56 and 2 at 3.89 Å)", "La2 and La4": "4 Zn at 3.06 to 3.07 Å, 6 Al at 3.28 to 3.47 Å and 6 La at 3.89 to 4.13 Å", "La3": "5 La (2 at 3.36, 1 at 3.56 and 2 at 3.89 Å) and 8 Al (4 at 3.42 and 4 at 3.57 Å)", "La5": "2 Zn at 3.06 Å, 4 La (1 at 3.17, 1 at 3.36 and 2 at 3.89 Å) and 6 Al (2 at 3.31, 2 at 3.38 and 2 at 3.39 Å)", "Zn": "3 Al (1 at 2.89, 1 at 2.90 and 1 at 3.25 Å) and 6 La (4 at 3.06 and 2 at 3.07 Å)", "Al1": "4 Zn at 3.25 Å and 8 La (4 at 3.44 and 4 at 3.47 Å)", "Al2 and Al3": "1 Al at 2.86 to 3.08 Å, 1 Zn at 2.89 to 2.90 Å and 8 La at 3.28 to 3.57 Å"}, "shortest_distances_of_other_pairs_Å": {"Zn–Zn": 3.89}, "lowest_mixture_of_other_formulas": [{"formula": "LaAl", "space_group": "Cmcm", "share_of_atoms": 0.75, "formation_energy_eV_per_atom": -0.466, "structure_is_from": "the Materials Project"}, {"formula": "LaZn2", "space_group": "Imma", "share_of_atoms": 0.25, "formation_energy_eV_per_atom": -0.4, "structure_is_from": "the Materials Project"}], "energy_above_that_mixture_meV_per_atom": 87}, "structure": {"cell": {"a": 14.623, "b": 22.053, "c": 3.895}, "sites": [["La", "2a", 0, 0, 0], ["La", "4g", 0.3039, 0, 0], ["La", "4i", 0, 0.1615, 0], ["La", "4i", 0, 0.3714, 0], ["La", "8p", 0.2283, 0.1796, 0], ["Zn", "8q", 0.1579, 0.396, 0.5], ["Al", "2c", 0.5, 0, 0.5], ["Al", "8q", 0.0978, 0.2711, 0.5], ["Al", "8q", 0.1509, 0.0699, 0.5]], "relaxed_in": "r²SCAN", "before_relaxation": {"source": "a guess, made by putting other elements into a known structure and scaling its cell", "space_group": "Cmmm", "cell": {"a": 14.735, "b": 22.109, "c": 3.787}, "sites": [["La", "2a", 0, 0, 0], ["La", "4g", 0.3018, 0, 0], ["La", "4i", 0, 0.1612, 0], ["La", "4i", 0, 0.369, 0], ["La", "8p", 0.2364, 0.176, 0], ["Zn", "8q", 0.1519, 0.3993, 0.5], ["Al", "2c", 0.5, 0, 0.5], ["Al", "8q", 0.1026, 0.2654, 0.5], ["Al", "8q", 0.1464, 0.0719, 0.5]]}}, "notes_on_the_results": {"notes": ["DFT reaches this structure both by itself and after a learned potential has taken the relaxation's first steps. No distortion of lower symmetry was looked for, except any that an order of spins or orbitals brings, so the crystal may be unstable against one.", "The magnetic order is undecided, since the lowest states are too close to rank with confidence. DFT often gives a metal weak moments that the real one lacks, so this one's may not be real."]}, "run_times": {"relaxation_and_ground_state": ["The learned potential PET-MAD, first guess at the structure, which DFT may not use (24 atoms): 18 s on 4 vCPUs (AMD EPYC).", "r²SCAN single point, 3 runs (24 atoms): from 19 s (56 k-points, light settings) to 43 s (24 k-points, spin-polarised) on 4 vCPUs (AMD EPYC), summing to 95 s.", "r²SCAN single point, 12 runs: from 23 s (24 atoms, 168 k-points) to 3.7 min (48 atoms, 40 k-points, spin-polarised, light settings) on 16 vCPUs, summing to 15 min.", "r²SCAN relaxation, 3 runs (24 atoms): from 36 s (64 k-points, 4 steps) to 88 s (64 k-points, spin-polarised, 5 steps) on 16 vCPUs (Intel Xeon), summing to 3.1 min.", "r²SCAN single point with band energies (24 atoms, 168 k-points, bands at 94 k-points, spin-polarised): 4.0 min on 16 vCPUs (Intel Xeon).", "Together these used 6.1 vCPU-hours."]}}